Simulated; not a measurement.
{"formula": "Tl6SBr4", "space_group": "P4/mnc", "property": "effective masses", "method": {"name": "r²SCAN+rVV10 without spin–orbit coupling or phonons, as the bare bands' conductivity masses, averaged over each edge's carriers at 300 K", "program": "The DFT code and BoltzTraP2 26.3.1", "known_error": "Without spin–orbit coupling, masses in compounds of Tl, Pb, Bi, Po or At can be far off, and in our tests on two lead chalcogenides were about four times the measured ones or more."}, "notes": ["A carrier's mass is the harmonic mean over directions.", "The distance to the next band is the least at one k-point, among the states within 0.1 eV of the edge.", "Spin–orbit coupling on its heavy atoms can change the masses markedly.", "The remaining notes are on the crystal's structure and ground state.", "Without spin–orbit coupling, the gap in r²SCAN+rVV10 of a halide of Tl or Pb is typically about 10% too narrow.", "With spin–orbit coupling a gap in r²SCAN+rVV10 is usually too narrow, so it needn't be nearer the real one than the gap without."], "values": {"electron_mass_mₑ": 0.36, "electron_masses_by_direction_mₑ": {"in the ab plane": 0.42, "along c": 0.28}, "electron_density_of_states_mass_mₑ": 0.34, "effective_density_of_conduction_states_at_300_K_per_cm3": 5.1e+18, "conduction_bottom_at": "Γ", "distance_to_the_next_conduction_band_eV": 0.05, "hole_mass_mₑ": 0.33, "hole_masses_by_direction_mₑ": {"in the ab plane": 0.94, "along c": 0.14}, "hole_density_of_states_mass_mₑ": 0.47, "effective_density_of_valence_states_at_300_K_per_cm3": 8.1e+18, "valence_top_at": "Γ", "distance_to_the_next_valence_band_eV": 0.45}, "structure": {"cell": {"a": 8.625, "c": 9.327}, "sites": [["Tl", "4e", 0, 0, 0.3053], ["Tl", "8h", 0.1152, 0.3219, 0], ["S", "2a", 0, 0, 0], ["Br", "8g", 0.1628, 0.6628, 0.25]], "relaxed_in": "r²SCAN+rVV10", "starting_structure": "a calculated one from the Materials Project"}, "ground_state": {"method": "r²SCAN+rVV10", "program": "dft", "energy_above_hull_meV_per_atom": 0, "magnetic_order": "none"}, "run_times": {"this_property": ["r²SCAN+rVV10 single point with band energies, 6 runs (22 atoms, 3×3×3 k-mesh): from 9 s (bands at 18 k-points) to 56 s (bands at 320 k-points) on 16 vCPUs (AMD EPYC), summing to 3.3 min.", "BoltzTraP2, band interpolation and Boltzmann transport (22 atoms, 5 bands, 384 irreducible k-points): 13 s on 4 vCPUs (AMD EPYC).", "Together these used 53 vCPU-minutes."]}}